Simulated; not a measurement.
{"formula": "Sb2S6O21", "space_group": "P-1", "property": "band gap under pressure", "method": {"name": "r²SCAN+rVV10, from cells of slightly less and more volume with the shape and atoms relaxed, at 0 K", "program": "dft", "known_error": "In our tests of r²SCAN on nine mostly stiff crystals without moments, the gap's dE/d ln V was on average 1.0 eV from the measured one and its dE/dP 7 meV per GPa, though a soft crystal's error per GPa can be many times that."}, "notes": ["Its molecules, chains or layers are only weakly bound to one another, so the modulus, and any slope per GPa, is rough.", "The slopes leave out spin–orbit coupling, which can change them.", "The remaining notes are on the crystal's structure and ground state.", "The gap in r²SCAN+rVV10 is typically 20 to 30% too narrow, by our tests.", "With spin–orbit coupling a gap in r²SCAN+rVV10 is usually too narrow, so it needn't be nearer the real one than the gap without."], "caution": "Some of these results are doubtful; see the notes after them.", "structure": {"cell": {"a": 6.625, "b": 9.602, "c": 12.172, "alpha": 87.78, "beta": 83.79, "gamma": 83.77}, "sites": [["Sb", "2i", 0.211, 0.4079, 0.2856], ["Sb", "2i", 0.2356, 0.0819, 0.7436], ["S", "2i", 0.0878, 0.3231, 0.9243], ["S", "2i", 0.1097, 0.7005, 0.4563], ["S", "2i", 0.2863, 0.0247, 0.2078], ["S", "2i", 0.3464, 0.4357, 0.7556], ["S", "2i", 0.4301, 0.8091, 0.9096], ["S", "2i", 0.4722, 0.7721, 0.5469], ["O", "2i", 0.0026, 0.2937, 0.4357], ["O", "2i", 0.0548, 0.3405, 0.0404], ["O", "2i", 0.0667, 0.6255, 0.1454], ["O", "2i", 0.0818, 0.8239, 0.3876], ["O", "2i", 0.0891, 0.5694, 0.4009], ["O", "2i", 0.1129, 0.9655, 0.176], ["O", "2i", 0.1753, 0.1752, 0.8983], ["O", "2i", 0.2331, 0.5619, 0.7216], ["O", "2i", 0.2485, 0.1334, 0.2879], ["O", "2i", 0.272, 0.8993, 0.8556], ["O", "2i", 0.287, 0.4109, 0.8865], ["O", "2i", 0.299, 0.311, 0.7024], ["O", "2i", 0.3269, 0.8427, 0.6272], ["O", "2i", 0.3511, 0.6753, 0.4738], ["O", "2i", 0.3797, 0.7828, 0.0238], ["O", "2i", 0.3799, 0.092, 0.0929], ["O", "2i", 0.4093, 0.1442, 0.5287], ["O", "2i", 0.4009, 0.3499, 0.4057], ["O", "2i", 0.4305, 0.562, 0.2495], ["O", "2i", 0.448, 0.9139, 0.2375], ["O", "2i", 0.4889, 0.311, 0.1562]], "relaxed_in": "r²SCAN+rVV10", "starting_structure": "a measured one from the Crystallography Open Database"}, "values": {"gap_slope_with_pressure_meV_per_GPa": 41.8, "gap_slope_with_log_volume_eV": -1.05, "least_direct_gap_slope_with_log_volume_eV": -0.4, "hydrostatic_bulk_modulus_GPa": 25.1}, "ground_state": {"method": "r²SCAN+rVV10", "program": "dft", "energy_above_hull_meV_per_atom": 0, "band_gap_eV": 4.99, "band_gap_with_spin_orbit_eV": 4.83, "magnetic_order": "none"}, "notes_on_the_results": {"notes": ["With 2% less and more volume (steps of 0.02 in ln V), and the shape and atoms relaxed, the pressure changes by +0.55 and −0.45 GPa, which is a bulk modulus of 25.1 GPa. Each 1% of volume changes a by 0.17%, b by 0.31% and c by 0.55%, and the angles too.", "The r²SCAN+rVV10 gap changes by +20 meV when squeezed and by −22 meV when stretched, so dE/d ln V is −1.05 eV and dE/dP is 41.8 meV per GPa.", "The least direct gap changes by +8 meV when squeezed and by −8 meV when stretched, so its dE/d ln V is −0.40 eV and its dE/dP is 16.1 meV per GPa.", "A slope of under 1 eV in the volume is within the method's error, so even its sign is unsure.", "The remaining notes are on the crystal's structure and ground state.", "The ground state's band edges weren't searched for again with spin–orbit coupling, so its gap with that may be too wide."]}, "run_times": {"this_property": ["r²SCAN+rVV10 relaxation in a fixed cell, 11 runs (58 atoms, 60 k-points): from 41 s (2 steps) to 3.6 min (10 steps) on 16 vCPUs (AMD EPYC), summing to 23 min.", "r²SCAN+rVV10 single point with band energies, 3 runs (58 atoms, 12 k-points, bands at 43 k-points): 28 to 39 s each on 16 vCPUs (AMD EPYC), summing to 1.7 min.", "Together these used 6.6 vCPU-hours."]}}